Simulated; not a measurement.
{"formula": "Sr2Pt2Si", "space_group": "C2/c", "property": "band gap", "method": {"name": "HSE06, without phonons or spin–orbit coupling", "program": "dft", "known_error": "In our tests HSE06 closed several narrow gaps, of up to 0.3 eV, and an optical one of 0.75 eV. A zero can also be false where the real crystal has a lower symmetry."}, "structure": {"cell": {"a": 9.819, "b": 5.995, "c": 7.976, "beta": 100.89}, "sites": [["Sr", "8f", 0.1539, 0.1202, 0.152], ["Pt", "8f", 0.1209, 0.3708, 0.5051], ["Si", "4e", 0, 0.5825, 0.25]], "relaxed_in": "r²SCAN", "starting_structure": "a calculated one from the Alexandria database"}, "values": {"band_gap_eV": 0.0, "band_gap_with_spin_orbit_eV": null}, "ground_state": {"method": "r²SCAN", "program": "dft", "energy_above_hull_meV_per_atom": 62, "band_gap_eV": 0.0, "band_gap_with_spin_orbit_eV": 0.0, "magnetic_order": "none"}, "notes_on_the_results": {"notes": ["HSE06 with spin–orbit coupling wasn't run, since so plain a metal would have no gap with it either."]}, "run_times": {"this_property": ["HSE06 single point with band energies (10 atoms, 75 k-points, bands at 14 k-points): 34 s on 16 vCPUs (AMD EPYC)."]}}